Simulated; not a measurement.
{"formula": "Ti2Mn2Ir2AlSi", "space_group": "P-4m2", "property": "relaxed structure and formation energy", "method": {"name": "r²SCAN", "program": "dft", "known_error": "On magnetic metals in our tests, it missed measured formation enthalpies by 0.08 eV per atom and volumes by 2% on average. Its competing phases and elements may have used any of our builds. Put on one zero, their energies agreed within 0.13 meV per atom in nine of ten, but about one magnetic run in fifty ended in another state."}, "notes": ["A learned potential took the relaxation's first steps, and DFT finished it. No distortion of lower symmetry was looked for, except any that an order of spins or orbitals brings, so the crystal may be unstable against one.", "The values with spin–orbit coupling rest on a further run, with no atom moved and the spins started along c. All the others leave it out.", "The hull is built from a list of measured and predicted phases of these elements, in the same method. Most of those were relaxed by a learned potential and then loosely by DFT, which in a few left the potential's cell as it was.", "In our tests the cohesive energies of 22 transition metals missed by 0.4 eV per atom on average, and a compound carries its elements' errors in proportion.", "The states at the Fermi level are averaged over about 0.1 eV.", "A label such as Ti1 counts that element's sites, in the structure's order.", "Our list of phases has no other structure of this formula, so none was compared.", "r²SCAN can give a metal moments that are too large, or that the real one lacks, and can choose the wrong order."], "caution": "Some of these results are doubtful; see the notes after them.", "structure": {"cell": {"a": 4.196, "c": 5.98}, "sites": [["Ti", "1a", 0, 0, 0], ["Ti", "1c", 0.5, 0.5, 0.5], ["Mn", "2g", 0, 0.5, 0.2554], ["Ir", "2g", 0, 0.5, 0.7463], ["Al", "1b", 0.5, 0.5, 0], ["Si", "1d", 0, 0, 0.5]], "relaxed_in": "r²SCAN", "before_relaxation": {"source": "a calculated one from the Open Quantum Materials Database", "space_group": "P-4m2", "cell": {"a": 4.211, "c": 5.956}, "sites": [["Ti", "1a", 0, 0, 0], ["Ti", "1c", 0.5, 0.5, 0.5], ["Mn", "2g", 0, 0.5, 0.2549], ["Ir", "2g", 0, 0.5, 0.7464], ["Al", "1b", 0.5, 0.5, 0], ["Si", "1d", 0, 0, 0.5]]}}, "values": {"formation_energy_eV_per_atom": -0.726, "energy_above_hull_meV_per_atom": 67, "cohesive_energy_eV_per_atom": 5.52, "band_gap_eV": 0.0, "states_at_fermi_level_per_eV_per_atom": 0.06, "unenhanced_sommerfeld_coefficient_mJ_per_K2_per_mol_of_atoms": 0.15, "density_g_per_cm3": 10.17, "volume_Å3_per_atom": 13.16, "magnetic_order": "ferromagnetic", "kind_of_order_is_decided_in_this_method": true, "net_moment_μB_per_formula_unit": 0.99, "formation_energy_with_spin_orbit_eV_per_atom": -0.721, "band_gap_with_spin_orbit_eV": 0.0, "states_at_fermi_level_with_spin_orbit_per_eV_per_atom": 0.07, "dimensions_of_bonding": 3, "is_polar": false, "nearest_neighbours_Å": {"Mn–Si": 2.56, "Ti–Ir": 2.56, "Ti–Mn": 2.56, "Ir–Al": 2.59}, "neighbours": {"Ti1": "4 Ir at 2.59 Å, 4 Mn at 2.60 Å, 4 Al at 2.97 Å and 2 Si at 2.99 Å", "Ti2": "4 Mn at 2.56 Å, 4 Ir at 2.56 Å, 4 Si at 2.97 Å and 2 Al at 2.99 Å", "Mn": "4 Ti (2 at 2.56 and 2 at 2.60 Å), 2 Si at 2.56 Å, 2 Al at 2.60 Å and 6 Ir (1 at 2.94, 4 at 2.97 and 1 at 3.04 Å)", "Ir": "4 Ti (2 at 2.56 and 2 at 2.59 Å), 2 Si at 2.56 Å, 2 Al at 2.59 Å and 6 Mn (1 at 2.94, 4 at 2.97 and 1 at 3.04 Å)", "Al": "4 Ir at 2.59 Å, 4 Mn at 2.60 Å and 6 Ti (4 at 2.97 and 2 at 2.99 Å)", "Si": "4 Mn at 2.56 Å, 4 Ir at 2.56 Å and 6 Ti (4 at 2.97 and 2 at 2.99 Å)"}, "lowest_mixture_of_other_formulas": [{"formula": "Ir2TiAl", "space_group": "I4/mmm", "share_of_atoms": 0.375, "formation_energy_eV_per_atom": -1.078, "structure_is_from": "OQMD"}, {"formula": "TiMnSi", "space_group": "P-62m", "share_of_atoms": 0.375, "formation_energy_eV_per_atom": -0.667, "structure_is_by_analogy": true}, {"formula": "Mn3Ir", "space_group": "Pm-3m", "share_of_atoms": 0.125, "formation_energy_eV_per_atom": -0.363, "structure_is_by_analogy": true}, {"formula": "TiMnIrAl", "space_group": "I-4m2", "share_of_atoms": 0.125, "formation_energy_eV_per_atom": -0.745, "structure_is_from": "OQMD"}], "energy_above_that_mixture_meV_per_atom": 67}, "notes_on_the_results": {"notes": ["The formation energy is relative to ω-Ti (lower in r²SCAN than its usual form), antiferromagnetic δ-Mn (lower in r²SCAN than its usual form), fcc Ir, fcc Al and diamond Si.", "In its magnetic order, a distortion strains the crystal by up to 0.2% and shifts atoms by up to 0.08 Å, which is averaged out in the structure that is given.", "It has no gap, as the valence and conduction bands overlap, by at least 0.25 eV.", "With spin–orbit coupling it has no gap, as the valence and conduction bands, of both spins together, overlap by at least 0.21 eV. Without it there is none, as they overlap by at least 0.25 eV. The two overlaps come from different k-points, so a change in them needn't all be the coupling's."]}, "run_times": {"relaxation_and_ground_state": ["The learned potential PET-OMat, first guess at the structure, which DFT may not use (8 atoms): 14 s on 4 vCPUs (AMD EPYC).", "r²SCAN single point, 10 runs: from 10 s (8 atoms, 490 k-points, light settings) to 56 s (8 atoms, 490 k-points, spin-polarised, light settings) on 4 vCPUs (AMD EPYC), summing to 4.5 min.", "r²SCAN single point, 11 runs (spin-polarised): from 15 s (16 atoms, 200 k-points, light settings) to 72 s (32 atoms, 5×5×5 k-mesh, light settings) on 16 vCPUs (AMD EPYC), summing to 5.4 min.", "r²SCAN relaxation, 4 runs (spin-polarised): from 14 s (8 atoms, 392 k-points, 5 steps) to 80 s (16 atoms, 225 k-points, 9 steps) on 16 vCPUs (AMD EPYC), summing to 2.5 min.", "r²SCAN single point, 2 runs (spin-polarised, light settings): 74 s (32 atoms, 128 k-points) and 2.1 min (16 atoms, 245 k-points) on 16 vCPUs (AMD EPYC).", "r²SCAN single point, 2 runs (8 atoms, spin-polarised, light settings): 52 s (392 k-points) and 63 s (400 k-points) on 4 vCPUs (AMD EPYC).", "r²SCAN single point with band energies, 4 runs (16 atoms, 432 k-points, spin-polarised): from 36 s (bands at 8 k-points) to 2.0 min (bands at 553 k-points) on 16 vCPUs (AMD EPYC), summing to 4.3 min.", "r²SCAN single point with density of states (16 atoms, 96 k-points, 768-point k-mesh for the density of states, spin-polarised): 28 s on 16 vCPUs (AMD EPYC).", "r²SCAN+SOC single point with density of states (16 atoms, 96 k-points, 768-point k-mesh for the density of states): 91 s on 16 vCPUs (AMD EPYC).", "r²SCAN+SOC single point with band energies (16 atoms, 96 k-points, bands at 13 k-points): 42 s on 16 vCPUs (AMD EPYC).", "Together these used 5.3 vCPU-hours."]}}